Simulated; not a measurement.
{"formula": "FeSe2", "space_group": "Pnnm", "property": "the elastic constants, and the bulk, shear and Young's moduli", "method": {"name": "small strains, starting from the crystal as relaxed in optB88-vdW", "program": "VASP 6.6.1", "run_in": "optB88-vdW", "as_run": ["VASP strained the relaxed crystal, in optB88-vdW."], "in_general": "The cell is strained slightly along each independent direction, its atoms are relaxed, and the elastic constants are read from the stresses, in the ground state's own method and magnetic order. The moduli are Hill's means for a dense polycrystal at 0 K. They say how a perfect crystal gives at first, and nothing of when it yields or breaks. Our DFT code, VASP or ABINIT gives the forces and stresses, and our own scripts fit the constants to them. Outside our DFT code they also relax the atoms, and they correct VASP's stress for its cutoff."}, "notes": ["VASP strained the relaxed crystal, in optB88-vdW."], "values": {"bulk_modulus_in_GPa": 118, "shear_modulus_in_GPa": 90, "Young's_modulus_in_GPa": 216}, "structure": {"cell": {"a": 4.835, "b": 5.807, "c": 3.604}, "sites": [["Fe", "2a", 0, 0, 0], ["Se", "4g", 0.2179, 0.3668, 0]], "relaxed_in": "optB88-vdW", "starting_structure": "a measured one from the Crystallography Open Database"}, "notes_on_the_results": {"notes": ["Elastic constants in GPa (atoms relaxed under strains of about 1%, x along a and y in the plane of a and b): C₁₁ = 216, C₁₂ = 44.7, C₁₃ = 82.4, C₂₂ = 281, C₂₃ = 42.2, C₃₃ = 228, C₄₄ = 69.4, C₅₅ = 99.4, C₆₆ = 109.", "A polycrystal, by Hill's mean: bulk modulus 118 GPa, shear modulus 90.4 GPa, Young's modulus 216 GPa, Poisson's ratio 0.20."]}, "run_times": {"this_calculation": ["The learned potential PET-OMat, finite-difference Hessian to precondition DFT's relaxation, 6 runs (6 atoms): 10 to 12 s each on 4 vCPUs (AMD EPYC), summing to 66 s.", "VASP, optB88-vdW relaxation in a fixed cell for the elastic constants, 6 runs (6 atoms, 3,192 k-points): from 7.7 min to 14 min (both of those: 3 steps) on 16 vCPUs, summing to 67 min.", "Together these used 18 vCPU-hours."]}}